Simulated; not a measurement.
{"material": "amorphous Si₂₀As₉Te₇₁", "family": "selector and phase-change alloys", "design": {"base": "Te", "second": "Si", "second_percent": 20, "third": "As", "third_percent": 9, "fourth": null, "fourth_percent": 0}, "nominal_atomic_percent": {"As": 9.0, "Si": 20.0, "Te": 71.0}, "method": "One cell of this glass, which learned potentials quenched from the melt and DFT then relaxed. One cell's values scatter about the glass's. The melts were cooled under a load, which was chosen to bring six trial glasses near their measured densities. So fast a quench leaves more disorder than a real glass has, and the composition may really crystallise or unmix. The cells were relaxed in r²SCAN+rVV10 at one k-point, without spin, first by VASP and then more tightly by our DFT code, which moved this cell's atoms by up to 0.03 Å. The density, the neighbours, the spectrum and HSE06's levels are our DFT code's, of the cells as it left them. The moduli, the formation energy and any dielectric constant are VASP's, of the cells as VASP had left them. A cell counts as relaxed if no force is over 0.15 eV/Å. A learned potential proposes how the ions follow a strain or a field, and directions in which it slides are pinned. That can leave one cell's modulus a fifth too high. The moduli are Voigt's averages, an upper bound. Neighbours are counted within 0.4 Å of the sum of their covalent radii but not across four-membered rings, and their means are over the atoms. The mean bond length averages each kind of bond's median. The formation energy is from the elements' crystals and molecules, whose runs had their own cutoff and k-meshes, with no correction. The electrons' responses are plain r²SCAN's. The spectrum is our DFT code's, of independent electrons on a 2×2×2 mesh, with the empty bands raised by HSE06's shift. Tauc's line is fitted where α is 100,000 to 400,000 per cm. The index is at 1550 nm, from that spectrum alone. The index leaves out the defects' absorption, below the Tauc gap or under 0.25 eV in r²SCAN. From that cut up to the foot of the range of Tauc's fit, or to 0.2 eV above the cut if that is higher, ε₂ is capped by a curve of Tauc's form, (1 − cut/E)², which is scaled to meet the spectrum there, so that ε₂ falls to zero with no step. That shape is a choice. The cut, and the share of ε₂ that the cap keeps, are the whole glass's. A nearly gapless cell's index can be a fifth from the others'. In plain r²SCAN this cell's gap is 0.27 eV at Γ, but 0.05 eV on the spectrum's mesh, so a gap at Γ overstates its band gap.", "check_against_measurements": {"summary": "Against measurements on chalcogenide films and glasses, this method's mean error, and its root-mean-square error in a change, were: density 3% low and 4% (32 cases, and 1 with no value); Young's modulus 14% low and 20% (32 cases); index 7% high and 11% (18 cases); dielectric constant κ 4% high and 24% (8 cases, and 2 with no value); Tauc gap 22% low and 29% (27 cases). Over amorphous materials of all sorts, they were 1% high and 2% for 50 bond lengths, and 1% high and 13% for 53 coordination numbers. Between like materials the Tauc gap did no better than predicting no change. There were too few cases to judge dielectric constant κ. No formation energy or thermal conductivity was compared. The check didn't have the cap on the spectrum, or our DFT code's relaxation, spectra and levels, so the errors with those are untested.", "properties": {"density": {"bar": "met", "least_change_taken_as_resolved": "10%"}, "Young's modulus": {"bar": "missed, with an error in a change of 20%, against a bar of 13% and 44% for predicting no change", "least_change_taken_as_resolved": "22%"}, "refractive index": {"bar": "missed, with an error in a change of 11%, against a bar of 3.5% and 22% for predicting no change", "least_change_taken_as_resolved": "13%"}, "mean bond length": {"bar": "missed, with an error in a change of 2.7% among films, against a bar of 2% and 22% for predicting no change", "least_change_taken_as_resolved": "4%"}, "mean coordination number": {"bar": "missed, with an error in a change of 13% (15% among films), against a bar of 10% and 69% for predicting no change", "least_change_taken_as_resolved": "17%"}}, "failed": {"Tauc gap, between like materials": "an error in a change of 29%, against a bar of 9% and 24% for predicting no change"}}, "atoms_in_the_cell": {"As": 8, "Si": 20, "Te": 70}, "density_g_per_cm3": 4.823, "youngs_modulus_gpa": null, "mean_coordination": 2.551, "mean_bond_length_angstrom": 2.601, "formation_energy_ev_per_atom": 0.049, "refractive_index": 3.377, "tauc_gap_ev": 0.99, "bulk_modulus_gpa": null, "shear_modulus_gpa": null, "hse06_gap_between_levels_at_gamma_ev": 0.357, "failures": ["It gave no response to a field. As VASP had left it, its gap in r²SCAN is under 0.25 eV, which is too narrow for a finite field."], "structure_from_the_learned_potential": {"cubic_cell_side_angstrom": 15.047, "positions_angstrom": {"As": [[7.399, 6.955, 8.975], [7.842, 3.742, 6.912], [0.677, 11.451, 9.736], [5.291, 12.952, 15.027], [6.999, 14.681, 3.525], [3.449, 13.601, 3.983], [0.199, 15.022, 6.077], [0.754, 3.076, 8.512]], "Si": [[4.659, 11.79, 3.097], [0.773, 1.186, 9.927], [3.116, 0.184, 11.739], [12.24, 13.53, 14.415], [2.563, 5.467, 0.044], [5.34, 14.325, 5.244], [11.798, 0.78, 9.26], [12.915, 0.04, 2.75], [11.213, 2.011, 14.962], [5.628, 4.874, 3.781], [0.854, 1.28, 4.173], [13.106, 10.407, 12.498], [8.454, 12.73, 6.018], [6.959, 12.343, 2.91], [9.675, 7.009, 8.237], [14.402, 2.117, 6.825], [4.911, 12.276, 12.782], [6.488, 5.687, 7.176], [5.925, 5.342, 1.502], [3.136, 1.905, 4.178]], "Te": [[13.848, 7.098, 4.378], [0.874, 6.983, 8.004], [4.411, 10.082, 4.868], [11.921, 2.19, 7.2], [4.768, 9.854, 12.18], [14.244, 6.328, 14.346], [2.895, 10.486, 8.758], [10.691, 8.902, 6.892], [1.801, 10.746, 6.063], [9.638, 14.556, 9.14], [10.219, 12.197, 7.716], [7.663, 11.973, 0.544], [0.281, 0.227, 1.961], [11.61, 2.243, 2.405], [11.307, 2.166, 11.299], [14.959, 9.263, 11.206], [3.965, 0.536, 2.219], [3.125, 4.424, 4.058], [2.822, 14.901, 9.265], [1.42, 1.961, 12.255], [4.981, 3.916, 10.259], [11.645, 8.627, 13.546], [4.955, 6.119, 11.893], [6.252, 13.041, 7.227], [9.297, 3.713, 10.203], [8.803, 7.961, 1.101], [14.262, 11.228, 7.549], [13.169, 0.802, 13.917], [9.457, 7.064, 3.707], [2.287, 6.268, 12.685], [8.453, 10.876, 4.32], [8.314, 4.756, 0.947], [9.972, 5.246, 6.45], [9.098, 0.878, 14.115], [5.745, 7.81, 1.064], [6.179, 6.994, 5.042], [0.446, 4.25, 0.659], [7.367, 3.156, 4.39], [1.908, 7.85, 5.681], [11.592, 11.585, 10.879], [3.722, 11.044, 0.907], [14.945, 8.575, 0.917], [12.202, 9.356, 1.138], [4.457, 3.778, 0.181], [4.387, 1.348, 6.29], [7.439, 9.322, 12.463], [13.89, 14.544, 9.872], [11.491, 13.259, 1.758], [11.049, 6.879, 10.333], [13.49, 5.779, 7.311], [11.22, 4.428, 14.009], [14.027, 4.542, 9.798], [0.425, 10.878, 3.177], [5.42, 0.865, 12.537], [6.573, 9.344, 8.237], [4.171, 5.013, 7.856], [13.203, 9.84, 4.275], [7.583, 1.965, 1.099], [14.246, 12.077, 13.968], [11.82, 5.919, 2.877], [2.824, 7.401, 1.635], [12.594, 9.012, 9.049], [10.282, 12.954, 12.987], [13.001, 14.107, 5.098], [2.506, 13.022, 12.812], [8.662, 4.577, 12.894], [8.337, 10.457, 10.045], [6.456, 13.625, 11.31], [9.17, 14.857, 4.922], [14.592, 3.403, 4.658]]}}, "structure_relaxed_by_dft": {"cubic_cell_side_angstrom": 15.147, "positions_angstrom": {"As": [[7.537, 6.92, 9.002], [8.032, 3.76, 6.892], [0.749, 11.595, 9.83], [5.386, 12.999, 15.087], [7.098, 14.738, 3.561], [3.509, 13.684, 4.093], [0.164, 15.145, 6.175], [0.61, 3.056, 8.696]], "Si": [[4.717, 11.88, 3.165], [0.554, 1.091, 10.013], [3.106, 14.97, 11.564], [12.417, 13.798, 14.468], [2.478, 5.45, 15.133], [5.434, 14.426, 5.296], [11.747, 0.818, 9.346], [13.032, 0.187, 2.796], [11.219, 2.092, 15.143], [5.646, 4.876, 3.816], [0.852, 1.349, 4.315], [13.256, 10.62, 12.615], [8.53, 12.773, 6.091], [7.03, 12.397, 2.975], [9.803, 7.071, 8.2], [14.419, 2.132, 6.927], [5.111, 12.126, 12.89], [6.605, 5.665, 7.193], [5.845, 5.356, 1.513], [3.165, 1.91, 4.33]], "Te": [[13.951, 7.194, 4.197], [0.916, 7.055, 7.992], [4.509, 10.114, 4.881], [11.933, 2.155, 7.244], [4.942, 9.686, 12.408], [14.273, 6.569, 14.495], [2.932, 10.484, 8.879], [10.787, 9.061, 6.986], [1.909, 10.899, 6.18], [9.62, 14.649, 9.274], [10.242, 12.295, 7.874], [7.714, 11.978, 0.598], [0.301, 0.405, 2.035], [11.625, 2.343, 2.491], [11.343, 2.264, 11.379], [15.049, 9.404, 11.291], [3.994, 0.517, 2.359], [3.153, 4.423, 4.161], [2.423, 14.746, 9.142], [1.485, 1.586, 12.337], [5.014, 3.842, 10.274], [11.769, 8.963, 13.831], [4.982, 6.007, 11.964], [6.306, 13.105, 7.258], [9.489, 4.001, 10.295], [8.712, 7.859, 0.991], [14.495, 11.438, 7.624], [13.256, 1.012, 14.088], [9.482, 7.145, 3.625], [2.343, 6.282, 12.725], [8.529, 10.919, 4.376], [8.229, 4.781, 0.887], [10.107, 5.328, 6.378], [9.125, 0.871, 14.34], [5.62, 7.842, 1.116], [6.279, 6.995, 5.062], [0.286, 4.378, 0.619], [7.413, 3.175, 4.412], [1.851, 7.999, 5.675], [11.618, 11.635, 10.989], [3.735, 11.214, 0.954], [0.021, 8.813, 0.918], [12.461, 9.77, 1.256], [4.357, 3.769, 0.22], [4.537, 1.362, 6.374], [7.603, 9.092, 12.521], [13.751, 14.59, 10.001], [11.624, 13.525, 1.706], [11.197, 6.878, 10.315], [13.609, 5.896, 7.38], [11.162, 4.498, 14.156], [13.925, 4.63, 9.819], [0.494, 11.046, 3.282], [5.419, 0.568, 12.217], [6.656, 9.28, 8.291], [4.283, 4.98, 7.884], [13.394, 9.921, 4.36], [7.474, 1.956, 1.088], [14.437, 12.395, 13.947], [11.894, 6.42, 2.458], [2.728, 7.35, 1.638], [12.679, 9.156, 9.158], [10.438, 13.134, 13.119], [13.129, 14.22, 5.079], [2.67, 12.702, 12.612], [8.624, 4.578, 13.024], [8.358, 10.419, 10.174], [6.611, 13.357, 11.281], [9.278, 14.868, 4.957], [14.711, 3.48, 4.806]]}}, "structure_as_vasp_had_left_it": {"cubic_cell_side_angstrom": 15.147, "positions_angstrom": {"As": [[7.541, 6.928, 9.006], [8.037, 3.767, 6.902], [0.755, 11.606, 9.824], [5.385, 12.997, 15.088], [7.095, 14.746, 3.563], [3.505, 13.684, 4.094], [0.162, 0.002, 6.176], [0.617, 3.059, 8.685]], "Si": [[4.718, 11.883, 3.165], [0.553, 1.098, 10.011], [3.105, 14.975, 11.569], [12.418, 13.784, 14.472], [2.477, 5.435, 15.141], [5.429, 14.428, 5.299], [11.748, 0.826, 9.346], [13.033, 0.183, 2.796], [11.222, 2.08, 15.142], [5.644, 4.872, 3.821], [0.849, 1.349, 4.312], [13.26, 10.608, 12.612], [8.529, 12.78, 6.093], [7.028, 12.405, 2.975], [9.806, 7.082, 8.199], [14.415, 2.138, 6.923], [5.11, 12.125, 12.89], [6.606, 5.672, 7.198], [5.842, 5.342, 1.516], [3.158, 1.91, 4.329]], "Te": [[13.942, 7.195, 4.207], [0.918, 7.043, 7.973], [4.515, 10.115, 4.882], [11.927, 2.166, 7.242], [4.939, 9.684, 12.405], [14.27, 6.564, 14.488], [2.939, 10.495, 8.87], [10.782, 9.074, 6.982], [1.91, 10.917, 6.167], [9.618, 14.659, 9.279], [10.241, 12.296, 7.877], [7.719, 11.978, 0.6], [0.303, 0.398, 2.032], [11.627, 2.342, 2.49], [11.358, 2.273, 11.383], [15.052, 9.397, 11.278], [3.992, 0.521, 2.356], [3.148, 4.425, 4.167], [2.418, 14.743, 9.146], [1.486, 1.597, 12.334], [5.028, 3.838, 10.284], [11.78, 8.938, 13.822], [5.003, 5.998, 11.987], [6.304, 13.112, 7.264], [9.494, 4.001, 10.297], [8.715, 7.856, 0.968], [14.497, 11.449, 7.614], [13.26, 0.997, 14.087], [9.471, 7.161, 3.608], [2.356, 6.284, 12.736], [8.528, 10.925, 4.376], [8.233, 4.78, 0.892], [10.108, 5.342, 6.371], [9.126, 0.86, 14.331], [5.6, 7.826, 1.109], [6.269, 6.997, 5.064], [0.283, 4.366, 0.618], [7.412, 3.172, 4.422], [1.843, 8.011, 5.658], [11.625, 11.633, 10.987], [3.733, 11.206, 0.957], [0.02, 8.81, 0.924], [12.457, 9.769, 1.255], [4.355, 3.75, 0.228], [4.527, 1.363, 6.378], [7.607, 9.1, 12.533], [13.752, 14.595, 9.998], [11.619, 13.521, 1.71], [11.203, 6.88, 10.314], [13.596, 5.899, 7.364], [11.166, 4.49, 14.166], [13.942, 4.644, 9.817], [0.488, 11.051, 3.266], [5.417, 0.57, 12.229], [6.652, 9.291, 8.298], [4.285, 4.987, 7.896], [13.38, 9.935, 4.351], [7.494, 1.942, 1.102], [14.441, 12.381, 13.951], [11.887, 6.419, 2.459], [2.726, 7.335, 1.651], [12.694, 9.162, 9.151], [10.436, 13.112, 13.13], [13.124, 14.219, 5.082], [2.669, 12.706, 12.62], [8.621, 4.573, 13.032], [8.364, 10.428, 10.179], [6.615, 13.355, 11.283], [9.28, 14.876, 4.961], [14.706, 3.482, 4.798]]}}, "notes_on_the_results": {"why_null": "Values of youngs_modulus_gpa, bulk_modulus_gpa and shear_modulus_gpa that aren't known to be sound are left out."}, "run_times": ["melt and quench on a learned NEP in LAMMPS, and an anneal on PET-MAD-S 1.6, 6 runs (98 to 102 atoms): 982 to 1,037 s each on 4 vCPUs (AMD EPYC).", "r²SCAN+rVV10 relaxation in our DFT code, 6 runs (98 to 102 atoms): 80 to 225 s each on 8 vCPUs (AMD EPYC).", "r²SCAN optical spectrum and HSE06 levels in our DFT code, 6 runs (98 to 102 atoms): 110 to 165 s each on 16 vCPUs (AMD EPYC)."]}